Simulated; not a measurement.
{"formula": "Li2GeO3", "space_group": "Cmc2_1", "property": "dielectric response", "method": {"name": "r²SCAN perturbation theory, at 0 K", "program": "dft", "known_error": "In our tests against measurements, in r²SCAN, electronic permittivities of main-group and closed-shell compounds were typically 4% too high (65 crystals), and static ones under 20 were 4% off (85, mostly measured at room temperature)."}, "notes": ["The indices and the reflectance, at normal incidence, hold well below the gap and above the vibrations, and the polarisability is by Clausius and Mossotti's relation. A single permittivity is a mean over directions, and the single index and the reflectance follow from the mean electronic permittivity. The principal indices are listed lowest first, and the birefringence is their spread.", "Tensors have x along a and y in the plane of a and b, and a Born tensor is that of the atom at its site's listed position, with a row for each direction of the field. An element's sites are numbered in the structure's order.", "The listed frequencies are harmonic, at Γ and transverse, with each degenerate set given once. Stability away from Γ wasn't calculated.", "The static permittivity is for a cell that keeps its shape, so it leaves out any part from a piezoelectric strain.", "The remaining notes are on the crystal's structure and ground state.", "The gap in r²SCAN is typically 20 to 30% too narrow, by our tests."], "caution": "The crystal's structure or ground state is in some doubt; see the notes after the results.", "values": {"static_permittivity": 6.41, "electronic_permittivity": 2.86, "ionic_permittivity": 3.55, "refractive_index": 1.69, "principal_refractive_indices": [1.679, 1.68, 1.715], "birefringence": 0.035, "reflectance_below_the_gap": 0.066, "electronic_polarisability_Å3_per_formula_unit": 5.79, "static_permittivity_tensor": [[5.76, 0, 0], [0, 6.0, 0], [0, 0, 7.48]], "electronic_permittivity_tensor": [[2.82, 0, 0], [0, 2.82, 0], [0, 0, 2.94]], "born_charges_e": [{"site": "Li", "mean": 1.04, "tensor": [[1.06, 0.13, -0.06], [-0.08, 1.02, 0.05], [0.04, -0.03, 1.02]]}, {"site": "Ge", "mean": 3.05, "tensor": [[2.78, 0, 0], [0, 3.02, 0.29], [0, -0.33, 3.35]]}, {"site": "O1", "mean": -1.83, "tensor": [[-1.18, 0, 0], [0, -1.92, -0.51], [0, -0.56, -2.4]]}, {"site": "O2", "mean": -1.64, "tensor": [[-1.86, 0.16, 0.11], [0.31, -1.57, -0.11], [0.08, -0.02, -1.5]]}], "infrared_active_frequencies_cm-1": [173, 252, 255, 266, 287, 304, 346, 368, 368, 392, 396, 406, 437, 461, 494, 497, 503, 504, 504, 562, 680, 721, 795, 809, 810], "permittivity_that_each_adds": [0.0, 0.08, 0.01, 0.07, 0.06, 0.01, 0.61, 0.34, 0.34, 0.03, 0.11, 0.11, 0.36, 0.11, 0.19, 0.28, 0.01, 0.11, 0.16, 0.09, 0.15, 0.13, 0.01, 0.18, 0.01], "other_optical_frequencies_cm-1": [155, 242, 295, 324, 372, 453, 503, 809], "highest_polar_longitudinal_frequency_cm-1": 903}, "measured": ["Measured: refractive index 1.73 (orthorhombic, at 589 nm, single value).", "Measured: refractive index 1.73 (orthorhombic, at 589 nm).", "Measured: refractive index 1.7 (at 589 nm).", "Measured: static permittivity 9.5.", "Measured: static permittivity 6.36 (powder, Hakki-Coleman microwave resonator)."], "structure": {"cell": {"a": 9.583, "b": 5.449, "c": 4.852}, "sites": [["Li", "8b", 0.1755, 0.158, 0], ["Ge", "4a", 0, 0.3209, 0.4912], ["O", "4a", 0, 0.3655, 0.8621], ["O", "8b", 0.1532, 0.1813, 0.3974]], "relaxed_in": "r²SCAN", "starting_structure": "a measured one from the Crystallography Open Database"}, "ground_state": {"method": "r²SCAN", "program": "dft", "energy_above_hull_meV_per_atom": 5, "magnetic_order": "none"}, "notes_on_the_results": {"notes": ["Of the 3.55 that the ions add to the mean permittivity, 0.61 comes from the vibration at 346 cm⁻¹ (kinetic energy 71% Li, 17% O and 12% Ge), 0.36 from that at 437 cm⁻¹ (75% Li and 24% O) and 0.34 from that at 368 cm⁻¹ (85% Li and 13% O). The polar vibrations' mean frequency, weighted by what each adds and taken over inverse squares, is 416 cm⁻¹. That leaves out those under 266 cm⁻¹, which together add only 0.09.", "The lowest optical vibration's kinetic energy is 62% Ge and 32% O, and the highest one's 91% O.", "The remaining notes are on the crystal's structure and ground state.", "The crystal lies 5 meV per atom above another structure of this formula, one built by analogy with a form of Li₂SnO₃, in space group C2/c."]}, "run_times": {"this_property": ["r²SCAN DFPT Γ-point phonons, permittivity and Born charges with their ground state (12 atoms, 96 k-points, further k-points of its own for the field's response): 35 s on 4 vCPUs (AMD EPYC 9R45)."]}}